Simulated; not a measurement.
{"formula": "AgCuZnSnSe4", "space_group": "I-4", "property": "surface energy and band edges", "of": {"face": "(0 0 1)", "terminations": ["Ag (out of AgZn), with 2 Se at 1.47 Å beneath it as cut", "Zn (out of AgZn), with 2 Se at 1.47 Å beneath it as cut"]}, "method": {"name": "r²SCAN+rVV10 on a slab", "program": "dft"}, "notes": ["The cut shares one plane's atoms unevenly between the two sides, and a face that ends in a whole plane can have very different values.", "The cut breaks 5.9 Ag–Se (2.61 Å) and 5.9 Zn–Se (2.44 Å) bonds per nm², for the two new faces together.", "The slab's two sides differ, so its energy and stress are their means, and any pair of numbers is in the order of the terminations.", "The slab is bare and stoichiometric. A learned potential (PET-OMat) chose its cut.", "The values leave out spin–orbit coupling.", "The remaining notes are on the crystal's structure and ground state.", "r²SCAN+rVV10 puts Cu's and Ag's filled d levels too high, so such a compound's gap is typically 0.6 to 1.1 eV too narrow, and can close."], "caution": "Some of these results are doubtful; see the notes after them.", "structure": {"cell": {"a": 5.804, "c": 11.531}, "sites": [["Ag", "2a", 0, 0, 0], ["Cu", "2c", 0, 0.5, 0.25], ["Zn", "2b", 0, 0, 0.5], ["Sn", "2d", 0, 0.5, 0.75], ["Se", "8g", 0.2257, 0.2497, 0.3727]], "relaxed_in": "r²SCAN+rVV10", "starting_structure": "a calculated one from the Open Quantum Materials Database", "slab": {"atoms": 32, "thickness_A": 23.1, "surface_cell": {"a": 5.8, "b": 5.8, "gamma": 90.0}}}, "values": {"mean_surface_energy_J_per_m2": null, "ionisation_energy_eV": null, "electron_affinity_eV": null}, "ground_state": {"method": "r²SCAN+rVV10", "program": "dft", "energy_above_hull_meV_per_atom": 21, "magnetic_order": "none"}, "notes_on_the_results": {"notes": ["As cut, the slab seems to have an electric field inside, from a polar cut or from charge that passes between its sides, and it wasn't relaxed. Another termination of this face needn't have one. Such a field tilts a slab's levels, and makes its energy depend on its thickness. So its figures are unreliable, and none is given as a value."], "on_the_method": {"known_error": "None applies, since it gives no value."}}, "run_times": {"this_property": ["The learned potential PET-OMat, first guess at the structure, which DFT may not use (8 atoms): 11 s on 4 vCPUs (AMD EPYC).", "The learned potential PET-OMat, screening and relaxations of candidate slabs, 5 runs (at most 128 atoms): from 50 s (1 face) to 2.8 min (14 faces) on 16 vCPUs, summing to 7.7 min.", "r²SCAN+rVV10 single point, 35 runs: from 18 s (24 atoms, 9 k-points, cell with vacuum) to 9.3 min (96 atoms, 28 k-points, cell with vacuum) on 16 vCPUs (AMD EPYC), summing to 83 min.", "r²SCAN+rVV10 single point, 8 runs: from 17 s (8 atoms, 144 k-points) to 1.9 min (8 atoms, 1,024 k-points) on 4 vCPUs, summing to 7.3 min.", "r²SCAN+rVV10 relaxation in a fixed cell, 7 runs (cell with vacuum): from 60 s (32 atoms, 12 k-points, 6 steps) to 4.2 min (64 atoms, 6 k-points, 12 steps) on 16 vCPUs (AMD EPYC), summing to 16 min.", "HSE06 single point with band energies, 2 runs (8 atoms, 75 k-points): 29 s (bands at 1 k-point) and 43 s (bands at 3 k-points) on 16 vCPUs (Intel Xeon).", "HSE06 single point, 3 runs: from 38 s (8 atoms, 75 k-points) to 33 min (32 atoms, 8 k-points, cell with vacuum) on 16 vCPUs (AMD EPYC), summing to 53 min.", "r²SCAN+rVV10 single point with band energies, 2 runs (8 atoms, bands at 1 k-point): 9 s (5×5×5 k-mesh) and 15 s (75 k-points) on 4 vCPUs (AMD EPYC).", "r²SCAN+rVV10 single point with band energies (48 atoms, 50 k-points, bands at 22 k-points, cell with vacuum): 4.4 min on 16 vCPUs (AMD EPYC).", "Together these used 44 vCPU-hours.", "These runs were for 9 cuts of its faces together."]}}